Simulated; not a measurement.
{"formula": "FeTaTe3", "space_group": "P2_1/m", "property": "surface energy and work function", "of": {"face": "(1 0 1)", "termination": "Te, with Te at 1.46 Å and Ta at 2.15 Å beneath it as cut"}, "method": {"name": "r²SCAN+rVV10 on a slab", "program": "dft", "known_error": "In our r²SCAN tests on four faces of Fe and Ni, work functions were 0.25 to 1.0 eV too low, and Fe's mean surface energy matched measurement; other magnets' are untested."}, "notes": ["The slab was started in the crystal's magnetic order, and no other was tried at the face.", "The surface stress is rough: in our test on one face of a metal, it went from 0.8 to 1.9 N/m with the mesh and the thickness.", "Layers, chains or molecules can stay where the learned potential left them, with forces under the limit, so the outer atoms' moves are unsure.", "The moments are sizes, for each element's outermost atoms, however deep those lie. Each is within a sphere whose radius is about 0.4 of its atom's shortest bond, so a change in that bond at the face changes the value by that alone.", "The cut isn't flat, but goes round some atoms.", "The cut breaks 3.6 Ta–Te (2.89 Å) bonds per nm², for the two new faces together.", "The slab is bare and stoichiometric. A learned potential (PET-OMat) chose its cut and starting positions, from which r²SCAN+rVV10 relaxed it. A reconstruction may have been missed, and no other thickness was tried.", "The values leave out spin–orbit coupling.", "The remaining notes are on the crystal's structure and ground state.", "r²SCAN's large moments can open a gap in a chalcogenide or pnictide of Fe, Co or Ni that is really a metal, as FeSe is, though a real gap may also be over twice as wide.", "r²SCAN+rVV10 can choose the wrong magnetic order, or give one to a crystal that really has none."], "structure": {"cell": {"a": 7.625, "b": 3.692, "c": 10.415, "beta": 114.09}, "sites": [["Fe", "2e", 0.0342, 0.25, 0.402], ["Ta", "2e", 0.9607, 0.25, 0.8008], ["Te", "2e", 0.2285, 0.25, 0.6783], ["Te", "2e", 0.3239, 0.25, 0.3387], ["Te", "2e", 0.7865, 0.25, 0.0005]], "relaxed_in": "r²SCAN+rVV10", "starting_structure": "a calculated one from the Materials Project", "slab": {"atoms": 30, "thickness_A": 14.3, "surface_cell": {"a": 3.69, "b": 15.21, "gamma": 90.0}}}, "values": {"surface_energy_J_per_m2": 0.41, "work_function_eV": 5.01, "tensile_surface_stress_averaged_over_directions_N_per_m": 0.2, "outer_atoms_move_out_from_slab_middle_A": {"Te": -0.18}, "moment_within_spheres_of_topmost_atoms_μB": {"Ta": 0.26, "Fe": 2.81}, "their_moment_within_spheres_in_the_crystal_μB": {"Ta": 0.34, "Fe": 2.78}}, "ground_state": {"method": "r²SCAN+rVV10", "program": "dft", "energy_above_hull_meV_per_atom": 0, "magnetic_order": "antiferromagnetic"}, "run_times": {"this_property": ["The learned potential PET-OMat, first guess at the structure, which DFT may not use (10 atoms): 9 s on 4 vCPUs (AMD EPYC).", "The learned potential PET-OMat, screening and relaxations of candidate slabs, 3 runs (at most 96 atoms): from 70 s (1 face) to 3.1 min (14 faces) on 16 vCPUs, summing to 5.7 min.", "r²SCAN+rVV10 relaxation in a fixed cell, 3 runs (spin-polarised, cell with vacuum): from 2.0 min (20 atoms, 40 k-points, 4 steps) to 3.8 min (30 atoms, 20 k-points, 6 steps) on 16 vCPUs (AMD EPYC), summing to 8.4 min.", "r²SCAN+rVV10 single point, 6 runs (spin-polarised): from 82 s (10 atoms, 840 k-points) to 2.8 min (30 atoms, 60 k-points, cell with vacuum) on 16 vCPUs (AMD EPYC), summing to 12 min.", "Together these used 6.9 vCPU-hours.", "These runs were for 3 cuts of its faces together."]}}